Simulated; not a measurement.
{"formula": "HoNiGa", "space_group": "Pnma", "property": "electric field gradients and quadrupole couplings", "method": {"name": "r²SCAN", "program": "our DFT code", "known_error": "In our tests on 74 crystals, 83 quadrupole couplings of various elements lay typically 10% from the measured ones, and within 25% four times in five, though small ones can be far off."}, "notes": ["The gradients are for atoms at rest. Vzz is the tensor's principal value of largest size. A coupling is the size of eQVzz/h, for the isotope's tabulated quadrupole moment Q (Stone, IAEA, INDC(NDS)-0833, 2021).", "The gradient at Ni is less sure than the known error says. In our repeats of gradients over 0.3 × 10²¹ V/m² that passed our other checks, our DFT code's and VASP's sizes differed by over a quarter at 17 of 48 sites of Ni and 12 of 44 of Ir, against 4% of all others.", "In our tests on five metals of lanthanides with 4f in the core, each relaxed in both codes, our DFT code's and VASP's gradients at atoms other than the lanthanide and Pt differed by up to a quarter, and small ones and their asymmetries by more.", "Any hyperfine field from the 4f moments of Ho is left out.", "The remaining notes are on the crystal's structure and ground state.", "Ho is calculated as trivalent, with its 4f electrons held in the core, so their moment and levels are left out. Its PAW file is pslibrary's, regenerated with an added f projector that was set by agreement with VASP."], "caution": "Some of these results are doubtful; see the notes after them.", "structure": {"cell": {"a": 6.794, "b": 4.254, "c": 7.221}, "sites": [["Ho", "4c", 0.0182, 0.25, 0.1966], ["Ni", "4c", 0.292, 0.25, 0.9067], ["Ga", "4c", 0.1774, 0.25, 0.579]], "relaxed_in": "r²SCAN", "starting_structure": "a measured one from the Crystallography Open Database"}, "values": {"sites": {"Ho": {"Vzz_1e21_V_per_m2": null}, "Ni": {"Vzz_1e21_V_per_m2": 4.33, "asymmetry": 0.43, "isotope": "61Ni", "quadrupole_coupling_size_MHz": 17.0, "highest_NQR_line_MHz": 8.73}, "Ga": {"Vzz_1e21_V_per_m2": 5.78, "asymmetry": 0.06, "Vzz_axis": "along a (towards a neighbouring Ni)", "isotope": "69Ga", "quadrupole_coupling_size_MHz": 23.9, "highest_NQR_line_MHz": 12.0}}}, "ground_state": {"method": "r²SCAN", "program": "our DFT code", "energy_above_hull_meV_per_atom": 0, "magnetic_order_without_4f_moments": "none"}, "notes_on_the_results": {"notes": ["In 10²¹ V/m², Vzz comes out as +6.6 (asymmetry 0.59) at Ho. That isn't given as a value, since the 4f electrons are frozen as a round shell, which leaves out their own gradient.", "Among the atoms of Ga, Vzz lies along 2 different directions.", "By Löwdin's projections, Ga's p orbital along the axis of Vzz holds 0.82 electrons, and the two across it 0.90 each on average. These counts move charge from anions to cations, so they compare only between sites with like neighbours, and to about 0.03 electron. In our tests an imbalance of under 0.2 electron followed the gradient poorly.", "At Ni, a coarser mesh of k-points may change the gradient by up to a quarter, or by 0.04 × 10²¹ V/m² where it is small.", "The remaining notes are on the crystal's structure and ground state.", "Learned potentials relaxed some other structures of this formula and put them higher, and DFT didn't calculate them, so one may still be lower."]}, "run_times": {"this_property": ["Our DFT code, r²SCAN single point with electric field gradients (12 atoms, 924 k-points): 25 s on 16 vCPUs (AMD EPYC).", "Our DFT code, r²SCAN single point with electric field gradients (12 atoms, 400 k-points): 45 s on 4 vCPUs (AMD EPYC).", "Our DFT code, r²SCAN single point (12 atoms, 400 k-points): 65 s on 4 vCPUs (AMD EPYC).", "Together these used 14 vCPU-minutes."]}}